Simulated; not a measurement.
{"formula": "BaAl2O(BO3)2", "space_group": "R32", "property": "orbital make-up of the electronic states", "method": {"name": "r²SCAN, with Löwdin's projections of the states", "program": "our DFT code", "known_error": "In our tests on 61 crystals, our DFT code and VASP agreed within 0.05 eV on a centre and 1 point on a share nine times in ten, but another choice of orbitals often changes a share by 10 to 60% of itself, and typically moves a centre by 0.1 eV, or by 0.3 for an early metal's d and 0.7 for a metal's p."}, "notes": ["Our DFT code projects the states on free atoms' orbitals, made orthogonal by Löwdin's method, and our own script averages over energy, so counts and shares are approximate.", "A shell's centre is the mean energy of the middle 80% of its filled states, over all its element's atoms, and its marks are the means around their 10% and 90% points. Its count includes its share of the bonds, so a formally empty shell has one too.", "What a shell has below the lowest energy that is counted, as in the 2s bands of N, O and F, is left out, so its count can be short.", "Energies are from the valence-band top, and states are counted down to −12 eV, or −17 for Ba 5p. A shell may have gaps between its marks, so its centre is a mean and needn't be a level. Weight in a distant band can pull a mark far out, and the centre too.", "The shares of the highest filled and the lowest empty state are means over any states that are degenerate with them. Those within 0.3 eV can differ, since a flatter band nearby can outweigh that state.", "The empty d shell of Ba is projected on for the shares, and not for the counts.", "The d shell of Ba is wide enough to take in part of the neighbours' states, so its weight in the filled states can be too high.", "These states are calculated without spin–orbit coupling, which would split Ba 5p.", "The remaining notes are on the crystal's structure and ground state.", "The gap in r²SCAN is typically 20 to 30% too narrow, by our tests."], "caution": "Some of these results are doubtful; see the notes after them.", "structure": {"cell": {"a": 5.022, "c": 24.523}, "sites": [["Ba", "3a", 0, 0, 0], ["Al", "6c", 0, 0, 0.4315], ["B", "6c", 0, 0, 0.2632], ["O", "3b", 0, 0, 0.5], ["O", "18f", 0.0269, 0.5749, 0.9328]], "relaxed_in": "r²SCAN", "starting_structure": "a calculated one from the Materials Project"}, "values": {"filled_shells": {"Ba 5p": {"electrons_per_atom": 5.9, "centre_eV": -10.31, "lower_mark_eV": -10.4, "upper_mark_eV": -9.2}, "Al 3p": {"electrons_per_atom": 0.7, "centre_eV": -3.39, "lower_mark_eV": -6.5, "upper_mark_eV": -0.5}, "B 2p": {"electrons_per_atom": 1.1, "centre_eV": -4.47, "lower_mark_eV": -6.1, "upper_mark_eV": -3.1}, "O 2p": {"electrons_per_atom": 5.1, "centre_eV": -2.55, "lower_mark_eV": -6.2, "upper_mark_eV": -0.3}}, "shares_within_0.3_eV_of_the_valence_band_top_percent": {"O 2p": 94, "Al 3p": 3, "the rest": 2}, "shares_within_0.3_eV_of_the_conduction_band_bottom_percent": {"Al 3p": 9, "B 2p": 2, "O 2p": 2, "the rest": 86}, "shares_of_the_highest_filled_state_percent": {"O 2p": 97, "Al 3p": 2, "the rest": 2}, "shares_of_the_lowest_empty_state_percent": {"Al 3p": 7, "B 2p": 2, "the rest": 90}}, "ground_state": {"method": "r²SCAN", "program": "our DFT code", "energy_above_hull_meV_per_atom": 18, "magnetic_order": "none"}, "notes_on_the_results": {"notes": ["The highest energy at which Ba 5p holds most of the states is −10.19 eV, and the next band begins 2.35 eV above that.", "The rest of the states lies in shells that aren't named, such as most elements' outer s, or in no orbital, as between the atoms. At the conduction-band bottom it is so large that the named shells are a poor description. Most metals' empty p shells aren't projected on, so their neighbours' counts and shares take in part of that weight."]}, "run_times": {"this_property": ["Our DFT code, r²SCAN single point with density of states, 2 runs (12 atoms, 6×6×6 k-mesh, 13×13×13 k-mesh for the density of states): 17 to 28 s each on 16 vCPUs.", "Of these, the runs added for the analysis of the shells used 7.5 vCPU-minutes.", "Of these, the runs added for the analysis of the band edges used 4.5 vCPU-minutes."]}}